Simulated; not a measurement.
{"formula": "VO(SO4)", "space_group": "P-1", "property": "band gap", "method": {"name": "HSE06, without phonons or spin–orbit coupling", "program": "dft", "known_error": "In our tests on seven magnetic oxides of Ti or V, HSE06's gap was 0.9 to 2.2 eV wider than the measured one."}, "notes": ["HSE06 can hold up moments and open a false gap in a compound that is really a metal, as many with one d electron or a mixed valence are.", "Coordinates of k are in the reciprocal axes of the conventional cell.", "The remaining notes are on the crystal's structure and ground state.", "r²SCAN+U can choose the wrong magnetic order, or give one to a crystal that really has none.", "A U can give moments to a compound with one d electron that really has none, as it does the metal SrVO₃, and VO₂, whose ions really pair.", "With a U, an order of the d orbitals can distort a crystal far more than it really does."], "values": {"band_gap_eV": 1.7, "gap_type": "direct", "valence_top_at": "zone-boundary point k = (0.5, 0.5, 0)", "conduction_bottom_at": "zone-boundary point k = (0.5, 0.5, 0)", "least_direct_gap_eV": 1.7, "sizes_of_the_largest_moments_within_atomic_spheres_μB": {"V": 1.1, "O": 0.28}}, "structure": {"cell": {"a": 12.054, "b": 12.074, "c": 12.094, "alpha": 64.25, "beta": 68.51, "gamma": 69.09}, "sites": [["V", "2i", 0.0445, 0.2138, 0.3819], ["V", "2i", 0.0512, 0.4662, 0.6328], ["V", "2i", 0.0635, 0.7134, 0.8862], ["V", "2i", 0.0646, 0.972, 0.1197], ["V", "2i", 0.4317, 0.7363, 0.4097], ["V", "2i", 0.4411, 0.2486, 0.9127], ["V", "2i", 0.4433, 0.4895, 0.158], ["V", "2i", 0.4509, 0.0037, 0.6534], ["S", "2i", 0.1488, 0.1547, 0.6412], ["S", "2i", 0.1517, 0.4135, 0.8867], ["S", "2i", 0.1604, 0.9209, 0.3751], ["S", "2i", 0.1615, 0.6555, 0.1369], ["S", "2i", 0.3359, 0.2283, 0.2199], ["S", "2i", 0.3386, 0.4919, 0.4605], ["S", "2i", 0.3465, 0.743, 0.7115], ["S", "2i", 0.353, 0.9813, 0.9576], ["O", "1a", 0, 0, 0], ["O", "1e", 0.5, 0.5, 0], ["O", "1f", 0.5, 0, 0.5], ["O", "1g", 0, 0.5, 0.5], ["O", "2i", 0.0075, 0.148, 0.1006], ["O", "2i", 0.0167, 0.7643, 0.7284], ["O", "2i", 0.0189, 0.6122, 0.6264], ["O", "2i", 0.0756, 0.3712, 0.0188], ["O", "2i", 0.0805, 0.057, 0.738], ["O", "2i", 0.0987, 0.8187, 0.4678], ["O", "2i", 0.1009, 0.4007, 0.8009], ["O", "2i", 0.1037, 0.2678, 0.6757], ["O", "2i", 0.1124, 0.5669, 0.2632], ["O", "2i", 0.1148, 0.0283, 0.4198], ["O", "2i", 0.1219, 0.7842, 0.1382], ["O", "2i", 0.1238, 0.6418, 0.0419], ["O", "2i", 0.1342, 0.1848, 0.5156], ["O", "2i", 0.1417, 0.9574, 0.2498], ["O", "2i", 0.1585, 0.5442, 0.8511], ["O", "2i", 0.201, 0.2579, 0.2609], ["O", "2i", 0.2178, 0.0186, 0.9955], ["O", "2i", 0.2219, 0.7648, 0.7928], ["O", "2i", 0.2301, 0.443, 0.5471], ["O", "2i", 0.2761, 0.3311, 0.8805], ["O", "2i", 0.2788, 0.0986, 0.6413], ["O", "2i", 0.2932, 0.878, 0.3622], ["O", "2i", 0.296, 0.6186, 0.1088], ["O", "2i", 0.325, 0.6149, 0.4678], ["O", "2i", 0.3408, 0.7525, 0.5888], ["O", "2i", 0.3476, 0.5055, 0.3311], ["O", "2i", 0.3731, 0.204, 0.1003], ["O", "2i", 0.3777, 0.3355, 0.2038], ["O", "2i", 0.385, 0.1123, 0.3175], ["O", "2i", 0.3896, 0.9479, 0.8436], ["O", "2i", 0.395, 0.8693, 0.0624], ["O", "2i", 0.4038, 0.086, 0.9307], ["O", "2i", 0.4072, 0.8338, 0.6989], ["O", "2i", 0.4144, 0.6124, 0.7749], ["O", "2i", 0.4491, 0.402, 0.4987], ["O", "2i", 0.4852, 0.3725, 0.8866], ["O", "2i", 0.4898, 0.132, 0.6263], ["O", "2i", 0.4963, 0.7277, 0.2685]], "relaxed_in": "r²SCAN+U (U = 1 eV on V)", "starting_structure": "a calculated one from the Alexandria database"}, "ground_state": {"method": "r²SCAN+U", "program": "dft", "energy_above_hull_meV_per_atom": 20, "band_gap_eV": 1.11, "magnetic_order": "ferromagnetic"}, "notes_on_the_results": {"notes": ["Both edges belong to the majority spin.", "The conduction bands are as low at the zone-boundary point k = (0.5, 0, 0.5), to within 0.01 eV.", "The remaining notes are on the crystal's structure and ground state.", "The crystal's relaxation began in space group Pnma with 28 atoms in the primitive cell, and didn't keep that symmetry.", "The crystal lies 20 meV per atom above another structure of this formula, a measured one (COD 1557985) in space group Pnma."]}, "run_times": {"this_property": ["HSE06 single point with band energies (112 atoms, 4 k-points, bands at 3 k-points, spin-polarised): 8.4 min on 32 vCPUs (Intel Xeon)."]}}